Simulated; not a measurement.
{"fragment": "CO", "formula": "CO", "covered_by": "Si*, 18 in the cell, or 16.1 a nm²", "face": "CoSi₂(111)", "about": "Part of a network of reactions for the thermal atomic layer deposition of CoSi2 on itself. The slab was cut from the crystal at rev-vdW-DF2's lattice (a = 5.349 Å), and is 10.7 Å thick, with its lowest 50% of atoms held and Si outermost. In rev-vdW-DF2 it had the lowest surface energy of 18 endings of 9 low-index faces that aren't polar, each in its smallest cell, at chemical potentials midway between those of the film's equilibria with its two neighbouring solids. In rev-vdW-DF2's tests of this slab with Cl, CO and an adatom, a finer k-mesh than the energies' moved an energy of adsorption by up to 0.02 eV (1.6%), a wider cell (where the site was the same) by 0.01 eV (1.2%), and more held layers by 0.09 eV (7.5%), where the percentages are of those energies' mean size.", "method": "Plane-wave PAW DFT in our DFT code. rev-vdW-DF2 made the structures and vibrations, from starts that learned potentials proposed, and r²SCAN+rVV10, optB88-vdW and RPBE are single points on those structures. optB88-vdW is close kin to rev-vdW-DF2, so their agreement shows little. RPBE has no dispersion, so it binds large fragments too weakly, to the slab and to each other. A star marks what is adsorbed. Energies are electronic, with no zero-point energy unless they say so. PET-MAD ran with D3 dispersion. The slab is Co36Si72, with its lowest 54 atoms held, in a cell of 1.12 nm² by 30 Å, with a dipole correction. Its k-mesh is 2×2 shifted for structures and 3×3 shifted for energies, which are extrapolated from a Gaussian smearing of 0.2 eV. Each energy had a search for lower electronic states. rev-vdW-DF2's also tested for a magnet, and the other methods have spin only where it found one. In a bond or a structure the slab's atoms are marked (s) and the layer's (l), and z is from the slab's highest atom under the layer alone. Atoms count as bonded within 1.22 times the sum of their covalent radii plus 0.1 Å, and hollows of different stacking aren't told apart. Wavenumbers are with the slab held still, so by the reduced mass the stretch of a bond to one of its atoms is too low, by up to about half where that atom is much the lighter. The layer is held still too, so the stretch of a heavy atom's bond to one of its light atoms can be several times too low. The layer serves as the surface. Its atoms stay near their places in the lowest arrangement found in which all touch the slab, and none of the slab's moves by over about 1.8 Å. Each energy is taken against that layer alone. Whatever the equation names is added to the whole layer. Whether such a layer would form, or last at a process's temperature, isn't tested here.", "the_layer_alone_in_rev-vdW-DF2": {"copies_by_their_bonds": {"Si to 1 Si": 9, "Si to 1 Co and 3 Si": 9}, "contacts_of_bonding_length_between_copies": {"Si–Si": 27}}, "known_errors": ["Against 9 binding energies of H, O and small molecules on Ru, Rh and Ir, derived from measurements, the mean absolute error was 0.33 eV (29% of the mean size) in rev-vdW-DF2, 0.49 (43%) in r²SCAN+rVV10, 0.33 (29%) in optB88-vdW and 0.29 (25%) in RPBE. In rev-vdW-DF2, all of them were too strong. RPBE's error is mostly that of NH₃ and two alkanes, which it binds too weakly or not at all. In rev-vdW-DF2, 7 differences between them of over 0.2 eV (0.61 on average) were 25% off, and 100% had the right sign. So rev-vdW-DF2 missed our pass mark (0.2 eV and 25%, with differences under 50% off and 85% right in sign). Trends between faces are barely tested. No measured case had a halogen, a precursor or a large ligand, or was on Mo or a compound.", "That check is of clean faces. Among spectators only two values were checked, water's binding among O on Ru and CO's barrier to burning among O on Rh (with 0.44 of a layer, against the measured 0.5), and the mean absolute error was 0.18 eV (20% of the mean size) in rev-vdW-DF2, 0.33 (37%) in r²SCAN+rVV10, 0.18 (21%) in optB88-vdW and 0.27 (30%) in RPBE. These are too few for a pass.", "A lower arrangement may exist. A fragment that is no step's reactant has seldom had such a start.", "Of 161 random states and tops on covered faces, a search twice as long from another seed found one lower by over 0.1 eV for 29 (18%), by 1.12 eV at most, and only a higher one for 25. It found one for 1 of the 2 that had none.", "In 14 random cases with no spin in the narrower cells, VASP's r²SCAN+rVV10 gave the saddles' heights over their two ends within 0.008 eV of this program's on average (1.0% of their mean size), and 0.04 eV at worst."], "search": "The learned potential PET-MAD relaxed 40 starts, and then 16 changes to the lowest. Another learned potential relaxed the lowest again, with more starts. DFT relaxed 5 of the proposed structures.", "reaction": "CO(g) → CO*", "its_energy_eV": {"covered": {"rev-vdW-DF2": -0.2, "r²SCAN+rVV10": -0.32, "optB88-vdW": -0.2, "RPBE": 0.13, "range": "0.45 eV, 212% of their mean size (0.12 eV without RPBE)", "signs": "differ, but only by RPBE's"}, "clean": {"rev-vdW-DF2": -1.53, "r²SCAN+rVV10": -1.75, "optB88-vdW": -1.45, "RPBE": -1.16}}, "rise_from_the_clean_face_eV": {"rev-vdW-DF2": 1.33, "r²SCAN+rVV10": 1.43, "optB88-vdW": 1.25, "RPBE": 1.29, "range": "0.18 eV, 14% of their mean size (0.18 eV without RPBE)", "signs": "agree"}, "in_rev-vdW-DF2": {"bonded": "C to 1 Si", "bonded_on_the_clean_face": "C to 1 Co", "bonds_to_the_slab_Å": {"C1–Si(l)": [1.85]}, "own_bonds_Å": {"C1–O2": 1.15}, "bader_charge_e": -0.44, "bader_charges_e": {"C1": 0.58, "O2": -1.03}, "work_function_eV": {"the_layer_alone": 5.13, "with_it": 4.91}, "structure_Å": "C1 0.00 0.00 4.23; O2 -0.02 0.03 5.38; Si(l) 0.02 -0.02 2.37"}, "run_times": ["a search for a fragment's layers with the learned potential PET-MAD (134 atoms): 4,875 s on 16 vCPUs (AMD EPYC).", "anneals by molecular dynamics, and relaxations with a learned potential, and not DFT (126 atoms): 145 s on one shared H100.", "relaxations with a learned potential, and not DFT, 2 runs (126 to 128 atoms): 2 to 8 s each on one shared H100.", "rev-vdW-DF2 relaxation of a slab in our DFT code, 8 runs (126 to 128 atoms): 46 to 372 s each on 16 vCPUs (AMD EPYC, Intel Xeon).", "rev-vdW-DF2 single point on a slab in our DFT code, with a search for lower electronic states, 5 runs (126 to 128 atoms): 33 to 810 s each on 16 vCPUs (AMD EPYC, Intel Xeon).", "a search for a fragment's poses with the learned potential PET-MAD (128 atoms): 188 s on 16 vCPUs (Intel Xeon).", "r²SCAN+rVV10 single point on a slab in our DFT code, with a search for lower electronic states, 2 runs (126 to 128 atoms): 220 to 280 s each on 16 vCPUs (AMD EPYC, Intel Xeon).", "optB88-vdW single point on a slab in our DFT code, with a search for lower electronic states, 2 runs (126 to 128 atoms): 64 to 124 s each on 16 vCPUs (AMD EPYC, Intel Xeon).", "RPBE single point on a slab in our DFT code, with a search for lower electronic states, 2 runs (126 to 128 atoms): 60 to 107 s each on 16 vCPUs (AMD EPYC, Intel Xeon).", "rev-vdW-DF2 force constants of an adsorbate by finite differences in our DFT code (128 atoms): 231 s on 16 vCPUs (AMD EPYC)."]}